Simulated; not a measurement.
{"formula": "MgGeTe2", "space_group": "R-3m", "property": "point defect", "of": {"defect": "Li on Mg's site"}, "method": {"name": "HSE06 supercell at one k-point, with the atoms held where r²SCAN+rVV10 left them after a search in PBEsol, and corrected for its size", "program": "VASP 6.6.1, with our DFT code for the band gap and the permittivities, and pydefect 0.10.1 for the correction"}, "notes": ["Only the nearest neighbours are listed, so longer bonds may be left out.", "A shallow level's depth isn't the hybrid's own, since the model takes its mass and permittivity from the study in r²SCAN."], "caution": "Some of these results are doubtful; see the notes after them.", "values": {"host_band_gap_eV": 0.63, "stable_charges": [0, -1], "transition_levels": [{"charges": "0/-1", "above_valence_band_eV": 0.0, "below_conduction_band_eV": 0.63, "kind": "shallow acceptor"}]}, "structure": {"cell": {"a": 4.226, "c": 20.531}, "sites": [["Mg", "3a", 0, 0, 0], ["Ge", "3b", 0, 0, 0.5], ["Te", "6c", 0, 0, 0.2508]], "relaxed_in": "r²SCAN+rVV10", "starting_structure": "a calculated one from the Alexandria database"}, "ground_state": {"method": "r²SCAN+rVV10", "program": "our DFT code", "energy_above_hull_meV_per_atom": 80, "magnetic_order": "none"}, "notes_on_the_results": {"notes": ["Charges from +1 to −1 were calculated, in a supercell of 48 atoms whose images lie 11.1 Å apart. There, at one mean-value k-point, away from Γ, VASP relaxed eight defect structures with PBEsol, and then, with r²SCAN+rVV10, the best at each charge that the defect held. A relaxation stops, often at its first step in the second functional, once it is predicted to gain under 4 meV more in the first or 8 meV in the second, and that gain is counted. One that runs out of steps may have up to 50 meV left. The size correction (after Kumagai and Oba) uses a static permittivity of 61 to over 200 by axis.", "VASP then ran HSE06 on two of the defect's structures and on the perfect cell, with the atoms held. Those are the states that were stable in r²SCAN or might become so, and the hybrid hasn't tested any other charge. The valence-band top is the perfect cell's highest level, moved by r²SCAN's step from its k-point to the true top, and the gap of 0.6 eV is HSE06's by our DFT code. These values leave out spin–orbit coupling, which narrows the ground state's gap by 0.07 eV.", "As the Fermi level rises through the gap, the defect's charge goes from 0 to −1. (0/−1) is shallow: no deeper state of its hole was found, and a hydrogen-like model with a calculated band mass of 0.87 free-electron masses binds it by under 0.01 eV. No positive state was found to be stable in the gap.", "Counting from the valence-band top, the study from r²SCAN+rVV10's energies, in the same gap, has (0/−1) shallow, under 0.01 eV from the valence-band top by a hydrogen-like model.", "At a charge of −1, it has 6 Te at 2.96 to 3.01 Å, where Mg had 6 Te at 2.97 Å.", "In HSE06 some of the charge is in a band at a charge of 0, so that state is left out.", "These further numbers aren't settled. A state at a charge of 0 isn't counted, since some of the charge is in a band. If it is counted, then by HSE06's own states, at 0 and −1, (0/−1) lies 0.18 eV inside the valence band. The energy of so spread a hole depends on the cell. At its one k-point, the perfect crystal's highest filled level lies 0.33 eV below the valence-band top, and the hole gains up to 0.10 eV by exchange with itself.", "The remaining notes are on the crystal's structure and ground state.", "In r²SCAN+rVV10, a gap as narrow as this crystal's is often half the real one, or less."], "on_the_method": {"known_error": "Only two deep acceptors' levels were checked, which were 0.06 and 0.13 eV deeper than measured."}}, "run_times": {"this_property": ["Our DFT code, r²SCAN single point, 2 runs (4 atoms): 5 s (108 k-points) and 5 s (392 k-points) on 4 vCPUs (AMD EPYC).", "Our DFT code, r²SCAN single point with band energies, 5 runs (4 atoms): from 5 s (242 k-points, bands at 19 k-points) to 9 s (242 k-points, bands at 150 k-points) on 4 vCPUs, summing to 33 s.", "Our DFT code, HSE06 single point with band energies (4 atoms, 196 k-points, bands at 7 k-points): 70 s on 16 vCPUs (Intel Xeon).", "Our DFT code, r²SCAN DFPT Γ-point phonons, permittivity and Born charges with their ground state (4 atoms, 196 k-points, 784-point k-mesh for the density and further k-points of its own for the field's response): 92 s on 4 vCPUs (Intel Xeon).", "Our DFT code, r²SCAN DFPT Γ-point phonons with their ground state (4 atoms, 500 k-points): 17 s on 16 vCPUs (Intel Xeon).", "pydefect, finite-size charge corrections, 8 runs: 2 to 3 s each on 4 vCPUs (AMD EPYC), summing to 20 s.", "Its runs, timed or not, include those on the perfect crystal, and the semilocal search for the defect's structures."]}}